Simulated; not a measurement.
{"formula": "Y3SbO7", "space_group": "Cmcm", "property": "elastic stiffness", "method": {"name": "r²SCAN, from the stresses under strains of about 1% with the atoms relaxed, at 0 K", "program": "dft", "known_error": "In our tests of r²SCAN on semiconductors and insulators without moments, the bulk modulus was typically 6% from the measured one (167 crystals), and the shear modulus 4%, mostly too high (57)."}, "notes": ["The constants are the independent ones, in Voigt's notation, with x along a and y in the plane of a and b.", "The first three moduli are a polycrystal's, as Hill's means of Reuss's and Voigt's bounds, and they give the sound speeds and the Debye temperature. The hydrostatic bulk modulus is a single crystal's, in the limit of zero pressure. The minimum conductivity is Cahill's estimate of what vibrations alone would carry in the same solid fully disordered, at high temperature, and isn't the crystal's.", "An elastically stable crystal can still have unstable vibrations.", "The values leave out spin–orbit coupling.", "The remaining notes are on the crystal's structure and ground state.", "The gap in r²SCAN is typically 20 to 30% too narrow, by our tests."], "caution": "The crystal's structure or ground state is in some doubt; see the notes after the results.", "values": {"bulk_modulus_GPa": 170, "shear_modulus_GPa": 95.7, "young_modulus_GPa": 242, "poisson_ratio": 0.26, "elastically_stable": true, "elastic_constants_GPa": {"C11": 264, "C12": 99.2, "C13": 111, "C22": 305, "C23": 116, "C33": 315, "C44": 105, "C55": 102, "C66": 87.7}, "density_g_per_cm3": 5.72, "hydrostatic_bulk_modulus_GPa": 169, "bulk_modulus_bounds_GPa": [169, 171], "shear_modulus_bounds_GPa": [95.4, 96.1], "universal_anisotropy_index": 0.04, "bulk_over_shear_modulus": 1.78, "young_moduli_along_x_y_z_GPa": [212, 247, 248], "linear_compressibilities_along_x_y_z_per_TPa": [2.39, 1.88, 1.64], "longitudinal_sound_speed_km_per_s": 7.21, "transverse_sound_speed_km_per_s": 4.09, "mean_sound_speed_km_per_s": 4.55, "debye_temperature_K": 573, "minimum_lattice_thermal_conductivity_W_per_m_K": 1.5}, "structure": {"cell": {"a": 7.422, "b": 10.495, "c": 7.462}, "sites": [["Y", "4a", 0, 0, 0], ["Y", "8g", 0.2343, 0.2656, 0.25], ["Sb", "4b", 0, 0.5, 0], ["O", "4c", 0, 0.1376, 0.25], ["O", "4c", 0, 0.4322, 0.25], ["O", "4c", 0, 0.8703, 0.25], ["O", "16h", 0.1959, 0.3755, 0.5299]], "relaxed_in": "r²SCAN", "starting_structure": "a calculated one from the Materials Project"}, "ground_state": {"method": "r²SCAN", "program": "dft", "energy_above_hull_meV_per_atom": 0, "magnetic_order": "none"}, "notes_on_the_results": {"notes": ["The remaining notes are on the crystal's structure and ground state.", "Learned potentials relaxed some other structures of this formula and put them higher, and DFT didn't calculate them, so one may still be lower."]}, "run_times": {"this_property": ["r²SCAN relaxation in a fixed cell for the elastic constants, 6 runs (22 atoms, 60 k-points): from 12 s (4 steps) to 16 s (5 steps) on 16 vCPUs (AMD EPYC), summing to 86 s."]}}